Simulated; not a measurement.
{"formula": "BaSr2AlO4F", "space_group": "I4/mcm", "property": "refractive index and optical absorption", "method": {"name": "r²SCAN by independent particles, moved to HSE06's gap, without excitons, local fields, phonons or spin–orbit coupling", "program": "dft", "known_error": "In our tests on 54 crystals with direct gaps over 1.2 eV, it missed the refractive index measured below the gap by 3% on average, while Abbe numbers were about a quarter too high, and absorption near the edge was often only half the measured."}, "notes": ["The onsets share the error of HSE06's gap. In our tests on 19 crystals other than halides to which it gave over 6 eV, HSE06 missed the measured gap, mostly an edge of absorption, by 0.65 eV on average, and was usually too narrow.", "Coordinates of k are in the reciprocal axes of the conventional cell.", "The remaining notes are on the crystal's structure and ground state.", "The gap in r²SCAN is typically 20 to 30% too narrow, by our tests."], "values": {"refractive_index_at_long_wavelengths": 1.78, "electronic_permittivity": 3.16, "refractive_index_at_589_nm": 1.8, "refractive_index_at_589_nm_by_polarisation": {"across c": 1.8, "along c": 1.79}, "birefringence_at_long_wavelengths": 0.016, "birefringence_at_589_nm": 0.018, "abbe_number": 53, "onset_of_direct_absorption_at_1_per_μm_eV": 6.64, "onset_above_band_gap_eV": 0.52, "onset_of_direct_absorption_at_10_per_μm_eV": 7.1, "direct_absorption_at_589_nm_per_μm": 0, "efficiency_of_an_ideal_solar_cell_0.5_μm_thick_by_direct_absorption_percent": 0.0}, "structure": {"cell": {"a": 6.901, "c": 11.207}, "sites": [["Ba", "4a", 0, 0, 0.25], ["Sr", "8h", 0.1688, 0.6688, 0], ["Al", "4b", 0, 0.5, 0.25], ["O", "16l", 0.1384, 0.6384, 0.3535], ["F", "4c", 0, 0, 0]], "relaxed_in": "r²SCAN", "starting_structure": "a calculated one from the Materials Cloud three-dimensional crystals database, as copied in the data set Massive Atomic Diversity"}, "ground_state": {"method": "r²SCAN", "program": "dft", "energy_above_hull_meV_per_atom": 0, "magnetic_order": "none"}, "notes_on_the_results": {"notes": ["Every transition is moved up by 1.03 eV, which makes the least direct gap 6.21 eV, as in HSE06. The band gap in HSE06 is 6.12 eV, and without phonons nothing is absorbed between the two.", "The transition across r²SCAN's least direct gap, at the zone-boundary point k = (0.5, 0.5, 0), is forbidden or nearly so: its Kane energy 2|p|²/m is under 0.01 eV. The first transition at that point whose mean Kane energy is 1 eV or more lies 0.98 eV higher.", "Direct absorption that is under 1 per μm, but can still matter in a thick piece, begins at the least direct gap of 6.21 eV.", "Some polarisation reaches 1 per μm at 6.56 eV, and at 6.64 eV all of them do, a spread of 0.08 eV. By axis, it is first reached at 6.64 eV across c and 6.56 eV along c.", "Up to 13 eV, the mean ε₂, smoothed, has peaks of 5.0 at 9.0 eV and 3.1 at 12.3 eV."]}, "run_times": {"this_property": ["HSE06 single point with band energies (18 atoms, 3×3×3 k-mesh, bands at 2 k-points): 25 s on 16 vCPUs (AMD EPYC).", "r²SCAN single point with independent-particle optics, 2 runs (18 atoms, 75 k-points): 9 s (1 k-point for the optics, 66 empty bands) and 2.9 min (87 empty bands) on 4 vCPUs (AMD EPYC).", "Together these used 19 vCPU-minutes."]}}